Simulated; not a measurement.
{"formula": "Ni3Mn2Ti(PO4)6", "space_group": "P1", "property": "orbital make-up of the electronic states", "method": {"name": "r²SCAN+U (U = 2.4 eV on Ni, 1.7 eV on Mn and 1.4 eV on Ti), with Löwdin's projections of the states", "program": "our DFT code", "known_error": "In our tests on eleven compounds of Cr to Ni, VASP's U, which acts on other orbitals than our DFT code's, gave the d states 1 to 9 points more of the valence edge, in one made the lowest empty state another band's, and moved the d states' centre up by up to 0.4 eV and the anion's p down by up to 0.6 in the five where those were compared, while another choice of orbitals often changes a share by 10 to 60% of itself."}, "notes": ["Our DFT code projects the states on free atoms' orbitals, made orthogonal by Löwdin's method, and our own script averages over energy, so counts and shares are approximate.", "A shell's centre is the mean energy of the middle 80% of its filled states, over all its element's atoms, and its marks are the means around their 10% and 90% points. Its count includes its share of the bonds, so a formally empty shell has one too.", "What a shell has below the lowest energy that is counted, as in the 2s bands of N, O and F, is left out, so its count can be short.", "Energies are from the valence-band top, and states are counted down to −12 eV. A shell may have gaps between its marks, so its centre is a mean and needn't be a level. Weight in a distant band can pull a mark far out, and the centre too.", "The U lowers the filled states of the shell that it acts on and raises the empty ones, so these figures depend on its size.", "The shares of the highest filled and the lowest empty state are means over any states that are degenerate with them. Those within 0.3 eV can differ, since a flatter band nearby can outweigh that state.", "The rest of the states lies in shells that aren't named, such as most elements' outer s, or in no orbital, as between the atoms. Most metals' empty p shells aren't projected on, so their neighbours' counts and shares take in part of that weight.", "The remaining notes are on the crystal's structure and ground state.", "In our tests on oxides, the gap in r²SCAN with a U missed measured ones by 0.5 eV on average, and was about as often too wide as too narrow.", "r²SCAN+U can choose the wrong magnetic order, or give one to a crystal that really has none.", "With a U, an order of the d orbitals can distort a crystal far more than it really does."], "caution": "The crystal's structure or ground state is in some doubt; see the notes after the results.", "structure": {"cell": {"a": 8.159, "b": 8.161, "c": 8.5, "alpha": 117.2, "beta": 93.68, "gamma": 116.77}, "sites": [["Ni", "1a", 0, 0, 0], ["Ni", "1a", 0.2202, 0.572, 0.8098], ["Ni", "1a", 0.7233, 0.579, 0.311], ["Mn", "1a", 0.36, 0.2917, 0.6643], ["Mn", "1a", 0.8615, 0.2931, 0.1561], ["Ti", "1a", 0.5038, 0.9959, 0.4972], ["P", "1a", 0.112, 0.8038, 0.612], ["P", "1a", 0.3062, 0.4942, 0.1263], ["P", "1a", 0.4255, 0.076, 0.1828], ["P", "1a", 0.6133, 0.7727, 0.7024], ["P", "1a", 0.817, 0.4901, 0.9027], ["P", "1a", 0.9093, 0.0825, 0.4043], ["O", "1a", 0.0184, 0.9208, 0.7361], ["O", "1a", 0.0918, 0.3251, 0.0869], ["O", "1a", 0.1048, 0.2456, 0.5742], ["O", "1a", 0.1986, 0.7265, 0.6979], ["O", "1a", 0.2737, 0.0931, 0.0857], ["O", "1a", 0.2793, 0.9976, 0.6031], ["O", "1a", 0.331, 0.4612, 0.9401], ["O", "1a", 0.3475, 0.7233, 0.2684], ["O", "1a", 0.3985, 0.8614, 0.0455], ["O", "1a", 0.4029, 0.1074, 0.3726], ["O", "1a", 0.4438, 0.4648, 0.226], ["O", "1a", 0.4453, 0.5762, 0.6963], ["O", "1a", 0.5365, 0.8649, 0.6159], ["O", "1a", 0.6111, 0.317, 0.73], ["O", "1a", 0.6371, 0.2624, 0.2355], ["O", "1a", 0.7139, 0.6714, 0.5776], ["O", "1a", 0.7443, 0.1104, 0.4694], ["O", "1a", 0.7467, 0.9603, 0.9011], ["O", "1a", 0.7784, 0.4295, 0.0535], ["O", "1a", 0.8543, 0.8536, 0.3256], ["O", "1a", 0.857, 0.7118, 0.9672], ["O", "1a", 0.9345, 0.149, 0.259], ["O", "1a", 0.9656, 0.4429, 0.8378], ["O", "1a", 0.9762, 0.6232, 0.4103]], "relaxed_in": "r²SCAN+U (U = 2.4 eV on Ni, 1.7 eV on Mn and 1.4 eV on Ti)", "starting_structure": "a calculated one from the Materials Project"}, "values": {"filled_shells": {"Ni 3d": {"electrons_per_atom": 8.1, "centre_eV": -2.44, "lower_mark_eV": -5.3, "upper_mark_eV": -0.6}, "Mn 3d": {"electrons_per_atom": 4.9, "centre_eV": -3.88, "lower_mark_eV": -6.5, "upper_mark_eV": -1.4}, "Ti 3d": {"electrons_per_atom": 1.9, "centre_eV": -4.44, "lower_mark_eV": -7.8, "upper_mark_eV": -1.4}, "P 3p": {"electrons_per_atom": 1.0, "centre_eV": -5.47, "lower_mark_eV": -7.1, "upper_mark_eV": -2.3}, "O 2p": {"electrons_per_atom": 5.0, "centre_eV": -3.36, "lower_mark_eV": -7.1, "upper_mark_eV": -0.7}}, "shares_within_0.3_eV_of_the_valence_band_top_percent": {"O 2p": 74, "Ni 3d": 21, "Mn 3d": 2, "P 3p": 1, "the rest": 2}, "shares_within_0.3_eV_of_the_conduction_band_bottom_percent": {"O 2p": 84, "Ni 3d": 9, "Mn 3d": 3, "P 3p": 1, "the rest": 3}, "shares_of_the_highest_filled_state_percent": {"O 2p": 79, "Ni 3d": 15, "Mn 3d": 4, "P 3p": 1, "the rest": 2}, "shares_of_the_lowest_empty_state_percent": {"O 2p": 84, "Ni 3d": 8, "Mn 3d": 4, "P 3p": 1, "the rest": 3}}, "ground_state": {"method": "r²SCAN+U", "program": "our DFT code", "energy_above_hull_meV_per_atom": 121, "magnetic_order": "antiferromagnetic"}, "notes_on_the_results": {"notes": ["The remaining notes are on the crystal's structure and ground state.", "The crystal's relaxation began in space group R3 with 36 atoms in the primitive cell, and didn't keep that symmetry.", "The electrons with a U may settle in several states, and this is the lowest that a search found in this cell."]}, "run_times": {"this_property": ["Our DFT code, r²SCAN+U single point with density of states (72 atoms, 48 k-points, 256-point k-mesh for the density of states, spin-polarised): 51 min on 16 vCPUs (AMD EPYC)."]}}